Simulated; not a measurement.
{"formula": "Fe5Co6Si", "space_group": "Immm", "property": "Bader charges", "method": {"name": "r²SCAN, with Bader's analysis of the density", "program": "our DFT code", "known_error": "In our tests on over 100 crystals, our DFT code's and VASP's mean charges of an element differed by 0.01 e in the median, and by about 0.3 e at most, in perchlorates, where our DFT code's match a calculation with all the electrons."}, "notes": ["A Bader charge is not an oxidation state: in a salt it's usually smaller, and in an alloy it also counts how the atoms share the space.", "Our own script averages the atoms' charges, and gives any maximum of the density on a bond between two like atoms of a non-metal or metalloid to those atoms.", "Electrons between the atoms, as in an electride, count as an atom's unless the density has a maximum there.", "The remaining notes are on the crystal's structure and ground state.", "r²SCAN puts the magnetic metals Cr, Fe and Co too low in energy beside many of their compounds, so one that has been made can seem unstable, most of all where that element is among its competing phases.", "r²SCAN can give a metal moments that are too large, or that the real one lacks, and can choose the wrong order."], "structure": {"cell": {"a": 3.999, "b": 5.653, "c": 12.004}, "sites": [["Fe", "2a", 0, 0, 0], ["Fe", "4i", 0, 0, 0.3333], ["Fe", "4j", 0.5, 0, 0.1668], ["Co", "4h", 0, 0.2485, 0.5], ["Co", "8l", 0, 0.2503, 0.1664], ["Si", "2d", 0.5, 0, 0.5]], "relaxed_in": "r²SCAN", "starting_structure": "a calculated one from the Alexandria database"}, "values": {"mean_charges_e": {"Fe": 0.32, "Co": -0.26, "Si": -0.02}, "mean_basin_volumes_Å3": {"Fe": 10.6, "Co": 11.7, "Si": 12.5}}, "ground_state": {"method": "r²SCAN", "program": "our DFT code", "energy_above_hull_meV_per_atom": 13, "magnetic_order": "ferromagnetic"}, "run_times": {"this_property": ["Our DFT code, r²SCAN single point with Bader charges (12 atoms, 648 k-points, spin-polarised): 42 s on 16 vCPUs (AMD EPYC)."]}}